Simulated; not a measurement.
{"formula": "NaPbInCl6", "space_group": "P-31c", "property": "refractive index and optical absorption", "method": {"name": "r²SCAN with spin–orbit coupling, by independent particles, with the shift that would give HSE06's gap without the coupling, and without excitons, local fields or phonons", "program": "dft", "known_error": "In our tests it missed 15 measured gaps of compounds of Tl, Pb or Bi by 0.4 eV on average, mostly too low, and eight refractive indices were 4% too high."}, "notes": ["Each transition is smeared by 0.1 eV, which limits how well an onset is placed.", "In our tests on five halides of Tl or Pb, HSE06's gap with the coupling was 0.4 to 1.0 eV narrower than the measured one.", "The remaining notes are on the crystal's structure and ground state.", "Without spin–orbit coupling, the gap in r²SCAN+rVV10 of a halide of Tl or Pb is typically about 10% too narrow.", "With spin–orbit coupling a gap in r²SCAN+rVV10 is usually too narrow, so it needn't be nearer the real one than the gap without."], "structure": {"cell": {"a": 6.798, "c": 12.127}, "sites": [["Na", "2c", "1/3", "2/3", 0.25], ["Pb", "2b", 0, 0, 0], ["In", "2d", "2/3", "1/3", 0.25], ["Cl", "12i", 0.0232, 0.3678, 0.6302]], "relaxed_in": "r²SCAN+rVV10", "starting_structure": "a calculated one from the Alexandria database"}, "values": {"refractive_index_at_long_wavelengths": 1.9, "electronic_permittivity": 3.59, "refractive_index_at_589_nm": 1.96, "refractive_index_at_589_nm_by_polarisation": {"across c": 1.96, "along c": 1.95}, "birefringence_at_long_wavelengths": 0.014, "birefringence_at_589_nm": 0.016, "abbe_number": 19, "onset_of_direct_absorption_at_1_per_μm_eV": 3.86, "onset_above_band_gap_eV": 0.04, "onset_of_direct_absorption_at_10_per_μm_eV": 4.02, "direct_absorption_at_589_nm_per_μm": 0, "efficiency_of_an_ideal_solar_cell_0.5_μm_thick_by_direct_absorption_percent": 0.1}, "ground_state": {"method": "r²SCAN+rVV10", "program": "dft", "energy_above_hull_meV_per_atom": 27, "magnetic_order": "none"}, "notes_on_the_results": {"notes": ["Every transition is moved up by 0.59 eV, which without the coupling would make the least direct gap 4.26 eV, as in HSE06. The coupling narrows r²SCAN's least direct gap by 0.40 eV, to 3.26 eV, which the shift makes 3.86 eV. It narrows r²SCAN's band gap by 0.24 eV, and the same change turns the 4.06 eV in HSE06 into 3.82 eV.", "The polarisations' onsets lie close together: their spread, from where one reaches 1 per μm to where all do, is 0.01 eV.", "Up to 11 eV, the mean ε₂, smoothed by 0.1 eV, has 5 peaks, of which the lowest in energy and the most prominent are 1.9 at 4.2 eV, 3.1 at 5.4 eV, 4.2 at 7.4 eV and 3.8 at 10.4 eV.", "Without the coupling, by the same functional and shift, absorption would reach 1 per μm at 4.26 eV, which is 0.20 eV above its band gap of 4.06 eV; the index at 589 nm would be 1.93; the Abbe number would be 23.0; a film's efficiency would be 0.0%."]}, "run_times": {"this_property": ["r²SCAN single point, 2 runs (18 atoms): 10 s (32 k-points) and 14 s (75 k-points) on 4 vCPUs (Intel Xeon).", "r²SCAN single point with band energies, 2 runs (18 atoms, 32 k-points): 8 s (bands at 21 k-points) and 9 s (bands at 25 k-points) on 16 vCPUs (Intel Xeon).", "r²SCAN single point with band energies, 2 runs (18 atoms, 32 k-points): 12 s (bands at 6 k-points) and 18 s (bands at 15 k-points) on 4 vCPUs (Intel Xeon).", "HSE06 single point with band energies (18 atoms, 12 k-points, bands at 4 k-points): 32 s on 16 vCPUs (Intel Xeon).", "r²SCAN+SOC single point with band energies (18 atoms, 32 k-points, with a search for the band edges over many further k-points): 8 s on 16 vCPUs (AMD EPYC).", "r²SCAN+SOC single point with independent-particle optics (18 atoms, 75 k-points, 2,025-point k-mesh for the optics, 330 bands): 22 min on 16 vCPUs (Intel Xeon).", "r²SCAN single point with independent-particle optics (18 atoms, 75 k-points, 2,025-point k-mesh for the optics, 165 bands): 1.9 min on 16 vCPUs (Intel Xeon).", "r²SCAN single point with independent-particle optics (18 atoms, 48 k-points, 165 bands, k·p interpolation between the k-points): 96 s on 4 vCPUs (Intel Xeon).", "Together these used 6.9 vCPU-hours."]}}